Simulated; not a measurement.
{"formula": "Si3N4", "space_group": "P6_3/m", "property": "point defect", "of": {"defect": "Si on N's site", "site": ["N", "2c", "1/3", "2/3", 0.25]}, "method": {"name": "r²SCAN supercell at one k-point, searched from several starting structures in PBEsol, relaxed in VASP, given its energies by single points in our DFT code, corrected for its size, and set against HSE06's band edges, with VASP's changes of energy in a larger supercell of 168 atoms", "program": "VASP 6.6.1 for the supercells' structures, with our DFT code for their energies, our DFT code for the band edges and the permittivity, and pydefect 0.10.1 for the correction", "known_error": "This sort of defect wasn't checked systematically, but donors' levels deeper than 0.1 eV were 0.4 eV from measured ones on average, and anion vacancies' 0.6 eV; formation energies were 0.5 eV off for Schottky and Frenkel pairs, nearly all in halides, and a like calculation of neutral oxygen vacancies was 0.8 eV off; those tests had no larger supercell. All those tests but the oxygen vacancies' had VASP's energies for the supercells, and not our DFT code's. The cells weren't relaxed again in our DFT code, which would usually change the energies only slightly. A capture's relaxation and emission peak are more sensitive to that."}, "notes": ["N₂ is taken as no richer than at 1000 K and 1 bar, and all else is at 0 K.", "The remaining notes are on the crystal's structure and ground state.", "The gap in r²SCAN is typically 20 to 30% too narrow, by our tests."], "caution": "Some of these results are doubtful; see the notes after them.", "structure": {"cell": {"a": 7.606, "c": 2.906}, "sites": [["Si", "6h", 0.1755, 0.4061, 0.25], ["N", "2c", "1/3", "2/3", 0.25], ["N", "6h", 0.3303, 0.2991, 0.25]], "relaxed_in": "r²SCAN", "starting_structure": "a measured one from the Crystallography Open Database"}, "values": {"host_band_gap_eV": 5.77, "stable_charges": [3, 2, 1, 0, -1], "further_charges_may_be_stable": true, "transition_levels": [{"charges": "+3/+2", "above_valence_band_eV": 0.26, "below_conduction_band_eV": 5.51}, {"charges": "+2/+1", "above_valence_band_eV": 0.43, "below_conduction_band_eV": 5.34}, {"charges": "+1/0", "above_valence_band_eV": 3.63, "below_conduction_band_eV": 2.14}, {"charges": "0/-1", "above_valence_band_eV": 4.28, "below_conduction_band_eV": 1.49}], "formation_energy_with_fermi_level_at_valence_band_top_eV": {"+3": 1.53, "+2": 1.79, "+1": 2.21, "0": 5.85, "-1": 10.13}, "formation_energy_with_fermi_level_in_mid_gap_eV": 5.1, "growth_for_these_energies": {"favours_the_defect": "most", "chemical_potentials_from_elements_at_0_K_eV": {"Si": 0.0, "N": -2.25}, "in_equilibrium_with": ["elemental Si"]}, "opposite_growth": {"chemical_potentials_from_elements_at_0_K_eV": {"Si": -1.62, "N": -1.03}, "in_equilibrium_with": ["N₂ gas at 1000 K and 1 bar"], "adds_to_formation_energy_eV": 2.83}, "unpaired_electrons": {"+3": 0, "+2": 1, "+1": 0, "0": 1, "-1": 0}, "capture_of_a_carrier": {"charge_before": -1, "captures": "hole", "zero_phonon_line_eV": 4.28, "relaxation_energy_eV": 0.73, "mean_phonon_energy_meV": 86, "huang_rhys_factor": null, "classical_barrier_to_nonradiative_capture_eV": null, "emission_peak_if_radiative_eV": 3.54, "emission_width_at_300_K_eV": 0.61}}, "ground_state": {"method": "r²SCAN", "program": "our DFT code", "energy_above_hull_meV_per_atom": 0, "magnetic_order": "none"}, "notes_on_the_results": {"notes": ["Charges from +3 to −1 were calculated, in a supercell of 84 atoms whose images lie 9.6 Å apart. There, at one mean-value k-point, away from Γ, VASP relaxed 49 defect structures with PBEsol, and then, with r²SCAN, the best at each charge that the defect held. A relaxation stops, often at its first step in the second functional, once it is predicted to gain under 4 meV more in the first or 8 meV in the second, and that gain is counted. One that runs out of steps may have up to 50 meV left. The size correction (after Kumagai and Oba) uses a static permittivity of 7.7. Each of two sites of N had its own search through the charges. The numbers here are for the site N1, on which the defect costs least in r²SCAN, to within 0.05 eV, at a charge of +1.", "Aligned by the mean electrostatic potential, HSE06's valence-band top lies 0.68 eV below r²SCAN's, and its conduction-band bottom 0.11 eV above r²SCAN's, whose gap is 4.98 eV with the supercell's settings. Unless it is said below, a deep level stays put while those edges move, so its depth changes by that edge's shift.", "The formation energies and levels are from single points in our DFT code with r²SCAN, at the same k-point, on the structures that VASP relaxed: the perfect cell's and the defect's at charges of +3, +2, +1, 0 and −1. The elements' energies are our DFT code's too, as the chemical potentials are. The structures, the spins, the orbitals that decide which states count, the changes in the larger supercell and the relaxation that follows a capture are VASP's. So are r²SCAN's own gap and band edges above, and the energy by which the perfect crystal traps a carrier, which therefore compares only roughly with the energies here. Any other structure's energy is VASP's, plus the two codes' difference at the nearest of those charges.", "With r²SCAN, VASP also relaxed the states that are stable or nearly so in a larger supercell, of 168 atoms whose images lie 13.2 Å apart, and corrected them likewise. That changed their energies by +0.15 eV at +3, +0.15 eV at +2, +0.17 eV at +1, +0.06 eV at 0 and +0.05 eV at −1. The results include those changes, while the structures, the relaxation that follows a capture and any other state's energy are the first cell's. Counting from the valence-band top, the first cell alone gave (+3/+2) at 0.25 eV; (+2/+1) at 0.41 eV; (+1/0) at 3.75 eV; (0/−1) at 4.28 eV. A still larger cell might move (+1/0) and the formation energy by up to as much again, either way.", "At a charge of −1, it has 3 Si at 2.07 Å, where N had 3 Si at 1.73 Å. At a charge of 0, with one unpaired electron and 51% of the atoms' spin on one Si, it has 3 Si at 2.12 Å, where N had 3 Si at 1.73 Å. At a charge of +1, it has 1 N at 1.94 Å and 3 Si at 2.17 Å, where N had 3 Si at 1.73 Å, and lies 0.5 Å off the site. At a charge of +2, with one unpaired electron and 53% of the atoms' spin on one Si and two N, it has 1 N at 1.90 Å and 3 Si at 2.20 to 2.30 Å, where N had 3 Si at 1.73 Å, and lies 0.6 Å off the site. At a charge of +3, it has 2 N at 1.89 to 2.05 Å and 1 Si at 2.23 Å, where N had 3 Si at 1.73 Å, and lies 0.8 Å off the site, and one Si atom has moved 1.2 Å away from the defect's site.", "At a charge of −1 the defect can capture a hole from the valence-band top, which frees 4.28 eV. The atoms then move, by 1.0 amu^½ Å in mass-weighted distance, and give 0.73 eV to phonons, so the emission peaks at 3.54 eV. Of that relaxation, 0.23 eV is the correction for the cell's size, mostly for the ions' polarisation beyond it. The motion and its forces are only those within the cell. By the forces that set off that motion, the phonons' mean energy is 86 meV. That makes the band 0.59 eV wide at half its height in the cold, and 0.61 eV at 300 K. The classical barrier to capture and the Huang–Rhys factor are too sensitive to the small forces that were left on the initial structure to be given. Any error in HSE06's gap passes into these energies. Stiff modes rule the phonons' mean energy, so a Huang–Rhys factor made from it would be a lower bound. The hole is taken from its band's edge, though by this method it first traps itself in this crystal, by 0.16 eV, which would lower the zero-phonon line by as much. In our tests in GaN, this method's emission peaks were 0.15 to 0.9 eV too low.", "That near the valence-band top, and at so high a charge, (+3/+2) may not lie in the gap at all, given the error of the correction for the cell's size.", "The levels on the other site are only for information, and are from r²SCAN's energies in the first supercell, counted from HSE06's valence-band top. On N2 it costs 0.92 eV more in mid-gap, and has (+3/+2) at 1.45 eV; (+2/+1) at 1.46 eV; (+1/0) at 1.86 eV; (0/−1) at 2.53 eV.", "A separate search, for the crystal's doping limits, found this defect lower in the first supercell, with a formation energy at the valence-band top of 8.72 eV at a charge of −1, 14.37 eV at −2, 20.28 eV at −3 and 26.34 eV at −4 (for a charged state, that is VASP's energy plus the two codes' difference in this study), though perhaps on another site. So a stable charge or a level may be missing or wrong here.", "The size correction reaches 2.5 eV in the first supercell, so the energy at a charge of +3 is less sure. The level (+3/+2) lies inside r²SCAN's own valence band, and would leave the gap if it moved with that edge to HSE06's. The level (+2/+1) lies inside r²SCAN's own valence band, and would leave the gap if it moved with that edge to HSE06's. By this method, the last hole at a charge of +3 is bound hardly more deeply, if at all, than one that traps itself in the perfect crystal, which gains 0.16 eV with its self-interaction avoided. So it may belong or pass to the host, and that charge may not be stable. The charge +2 is stable by only 0.09 eV, which is within this method's error, so it may not be stable at all. Only the nearest neighbours are listed, so longer bonds may be left out. An element's sites are numbered in the order in which the structure lists them. HSE06 often makes so wide a gap too narrow, by a few tenths of an eV or, in the widest, by over 2 eV, so levels may lie further from one edge or both than is given, and one just inside the true gap may be missed. The edges' error also passes into the formation energies of charged states, and of those with a shallow or localised carrier."]}, "run_times": {"this_property": ["Our DFT code, r²SCAN single point, 7 runs: from 5 s (14 atoms, 72 k-points) to 62 s (84 atoms, 1 k-point, spin-polarised) on 4 vCPUs, summing to 3.3 min.", "Our DFT code, HSE06 single point with band energies (14 atoms, 63 k-points, bands at 6 k-points): 34 s on 16 vCPUs (AMD EPYC).", "Our DFT code, r²SCAN single point with band energies (14 atoms, 160 k-points, bands at 4 k-points): 6 s on 4 vCPUs (AMD EPYC).", "Our DFT code, r²SCAN DFPT Γ-point phonons, permittivity and Born charges with their ground state (14 atoms, 72 k-points, 72-point k-mesh for the density and further k-points of its own for the field's response): 18 s on 16 vCPUs (AMD EPYC).", "pydefect, finite-size charge corrections, 55 runs: 2 to 3 s each on 4 vCPUs, summing to 1.9 min.", "Its runs, timed or not, include those on the perfect crystal, and any on an element, but not those behind its hull of competing phases."]}}